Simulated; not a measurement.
{"formula": "BaCuCrTe3", "space_group": "P2_1/m", "property": "dielectric response", "method": {"name": "PBEsol+U (U = 2.8 eV on Cr) perturbation theory, at 0 K", "program": "dft", "known_error": "In our tests of PBEsol on magnetic insulators, nearly all with a U, the electronic permittivity was typically 17% above the measured one (17 crystals, whose mean errors ran from 5 to 40%), and the static one typically 15% off, mostly too high, and at worst by about 43% (19, many measured at room temperature)."}, "notes": ["The values leave out spin–orbit coupling.", "The remaining notes are on the crystal's structure and ground state.", "The ground state's band edges weren't searched for again with spin–orbit coupling, so its gap with that may be too wide. The ground state's two gaps alone don't show whether spin–orbit coupling has inverted the bands.", "r²SCAN+rVV10 can choose the wrong magnetic order, or give one to a crystal that really has none."], "caution": "The crystal's structure or ground state is in some doubt; see the notes after the results.", "values": {"static_permittivity": null, "electronic_permittivity": null, "ionic_permittivity": null, "refractive_index": null, "principal_refractive_indices": null, "birefringence": null, "reflectance_below_the_gap": null, "electronic_polarisability_Å3_per_formula_unit": null, "static_permittivity_tensor": null, "electronic_permittivity_tensor": null, "born_charges_e": null, "infrared_active_frequencies_cm-1": null, "permittivity_that_each_adds": null, "other_optical_frequencies_cm-1": null, "highest_polar_longitudinal_frequency_cm-1": null}, "structure": {"cell": {"a": 8.622, "b": 4.24, "c": 9.61, "beta": 105.93}, "sites": [["Ba", "2e", 0.1991, 0.25, 0.2606], ["Cu", "2e", 0.0665, 0.25, 0.5759], ["Cr", "2e", 0.6689, 0.25, 0.1496], ["Te", "2e", 0.1242, 0.25, 0.8657], ["Te", "2e", 0.5417, 0.25, 0.8551], ["Te", "2e", 0.7553, 0.25, 0.449]], "relaxed_in": "r²SCAN+rVV10", "starting_structure": "a calculated one from the Alexandria database"}, "ground_state": {"method": "r²SCAN+rVV10", "program": "dft", "energy_above_hull_meV_per_atom": 42, "magnetic_order": "antiferromagnetic", "kind_of_order_is_decided_in_this_method": false}, "notes_on_the_results": {"notes": ["No permittivity is given. In r²SCAN+rVV10 the gap is under 0.3 eV, so the crystal was relaxed again in PBEsol+U, with a U of 2.8 eV on Cr. These results are for that crystal, and the structure that is given is the one from which it began. The new cell is 1.4% smaller. In PBEsol+U the crystal has no gap, so it screens a steady field completely.", "The remaining notes are on the crystal's structure and ground state.", "The magnetic order is undecided, since the lowest states are too close to rank with confidence.", "Calculated moments can open a gap as narrow as this crystal's in one that is really a metal, as r²SCAN's do in TaSe₂, though a real gap may also be wider."]}, "run_times": {"this_property": ["r²SCAN+U+rVV10 single point, 13 runs (24 atoms, spin-polarised): from 8 s (15 k-points, light settings) to 82 s (140 k-points) on 16 vCPUs, summing to 4.7 min.", "r²SCAN+U+rVV10 search for the lowest filling of the orbitals, 2 runs (24 atoms, 6 k-points, spin-polarised, light settings): 1.8 to 2.0 min each on 4 vCPUs (Intel Xeon).", "r²SCAN+U+rVV10 relaxation (24 atoms, 60 k-points, spin-polarised, 5 steps): 39 s on 16 vCPUs (AMD EPYC).", "PBEsol+U single point, 12 runs (24 atoms, spin-polarised): from 33 s (15 k-points, light settings) to 73 s (16 k-points) on 4 vCPUs, summing to 9.8 min.", "PBEsol+U single point (24 atoms, 144 k-points, spin-polarised): 53 s on 16 vCPUs (Intel Xeon).", "PBEsol+U search for the lowest filling of the orbitals, 2 runs (24 atoms, 6 k-points, spin-polarised, light settings): 49 to 78 s each on 4 vCPUs (Intel Xeon).", "PBEsol+U relaxation (24 atoms, 60 k-points, spin-polarised, 5 steps): 48 s on 16 vCPUs (Intel Xeon).", "PBEsol+U single point with band energies, 3 runs (24 atoms, 144 k-points, spin-polarised): from 53 s (bands at 41 k-points) to 6.2 min (bands at 127 k-points) on 16 vCPUs, summing to 9.3 min.", "Together these used 5.4 vCPU-hours."]}}